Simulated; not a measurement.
{"formula": "AgHfO(PO4)", "space_group": "C2/c", "property": "band gap under pressure", "method": {"name": "r²SCAN, from cells of slightly less and more volume with the shape and atoms relaxed, at 0 K", "program": "dft", "known_error": "In our tests of r²SCAN on nine mostly stiff crystals without moments, the gap's dE/d ln V was on average 1.0 eV from the measured one and its dE/dP 7 meV per GPa, though a soft crystal's error per GPa can be many times that."}, "notes": ["The slopes leave out spin–orbit coupling, which can change them.", "The remaining notes are on the crystal's structure and ground state.", "r²SCAN puts Cu's and Ag's filled d levels too high, so such a compound's gap is typically 0.8 to 1.5 eV too narrow, and can close."], "caution": "Some of these results are doubtful; see the notes after them.", "structure": {"cell": {"a": 7.111, "b": 8.708, "c": 7.606, "beta": 117.04}, "sites": [["Ag", "4e", 0, 0.3264, 0.25], ["Hf", "4a", 0, 0, 0], ["P", "4e", 0, 0.6758, 0.25], ["O", "4e", 0, 0.0743, 0.25], ["O", "8f", 0.0737, 0.2227, 0.6275], ["O", "8f", 0.1805, 0.431, 0.887]], "relaxed_in": "r²SCAN", "starting_structure": "a calculated one from the Alexandria database"}, "values": {"gap_slope_with_pressure_meV_per_GPa": -4.6, "gap_slope_with_log_volume_eV": 0.41, "least_direct_gap_slope_with_log_volume_eV": 0.41, "hydrostatic_bulk_modulus_GPa": 90.1}, "ground_state": {"method": "r²SCAN", "program": "dft", "energy_above_hull_meV_per_atom": 41, "band_gap_eV": 3.37, "band_gap_with_spin_orbit_eV": 3.31, "magnetic_order": "none"}, "notes_on_the_results": {"notes": ["With 2% less and more volume (steps of 0.02 in ln V), and the shape and atoms relaxed, the pressure changes by +1.83 and −1.77 GPa, which is a bulk modulus of 90.1 GPa. Each 1% of volume changes a by 0.72%, b by 0.02% and c by 0.43%, and the angles too.", "The r²SCAN gap changes by −7 meV when squeezed and by +9 meV when stretched, so dE/d ln V is 0.41 eV and dE/dP is −4.6 meV per GPa.", "The gap stays direct, so the least direct gap has nearly the same slope.", "A slope of under 1 eV in the volume is within the method's error, so even its sign is unsure."]}, "run_times": {"this_property": ["r²SCAN relaxation in a fixed cell, 7 runs (16 atoms, 175 k-points): from 12 s (2 steps) to 38 s (6 steps) on 16 vCPUs (AMD EPYC), summing to 2.5 min.", "r²SCAN single point with band energies (16 atoms, 48 k-points, bands at 48 k-points): 18 s on 4 vCPUs (AMD EPYC).", "r²SCAN single point with band energies, 2 runs (16 atoms, 45 k-points, bands at 59 k-points): 7 to 8 s each on 16 vCPUs (AMD EPYC).", "Together these used 45 vCPU-minutes."]}}